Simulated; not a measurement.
{"formula": "CrB2", "space_group": "P6/mmm", "property": "relaxed structure and ground state", "method": {"name": "LDA", "program": "dft", "in_general": "The crystal is relaxed with density functional theory in a plane-wave PAW code, using LDA, the local density approximation, with spin. DFT starts from a learned potential's guess (PET-MAD or PET-OMat) where that lies near the starting structure, and from the starting structure too where the guess goes far. A few collinear magnetic orders are tried wherever a moment survives, and the relaxation keeps the starting symmetry unless such an order lowers it. All this is at 0 K, for perfectly ordered crystals, without zero-point energy, spin–orbit coupling, a Hubbard U or long-range dispersion forces.", "caveats": ["Its PAW files were made for PBE, and in tests two programs' LDA formation energies typically differed by 0.01 eV per atom, and by 0.02 in oxides."]}, "structure": {"cell": {"a": 2.952, "c": 2.85}, "sites": [["Cr", "1a", 0, 0, 0], ["B", "2d", "1/3", "2/3", 0.5]], "relaxed_in": "LDA", "starting_structure": "a measured one from the Crystallography Open Database", "before_relaxation": {"space_group": "P6/mmm", "cell": {"a": 2.97, "c": 3.07}, "sites": [["Cr", "1a", 0, 0, 0], ["B", "2d", "1/3", "2/3", 0.5]]}}, "values": {"volume_Å3_per_atom": 7.17, "density_g_per_cm3": 5.68, "formation_energy_eV_per_atom": -0.379, "band_gap_eV": 0.0, "magnetic_order": "antiferromagnetic", "net_spin_moment_μB_per_formula_unit": 0.0, "largest_atomic_spin_moment_μB": 0.53}, "measured": ["Measured at an unlisted temperature: a = 2.970 Å and c = 3.070 Å (Post et al., Acta Metallurgica, 1954; COD 1510641). The relaxed volume is 8.3% smaller."], "notes_on_the_results": {"notes": ["Relaxed CrB₂: space group P6/mmm, 3 atoms in the primitive cell, 7.17 Å³ per atom, 5.68 g/cm³", "Neighbours: Cr has 12 B at 2.22 Å and 8 Cr (2 at 2.85 and 6 at 2.95 Å). B has 3 B at 1.70 Å and 6 Cr at 2.22 Å.", "Formation energy: −0.379 eV per atom, from bcc Cr (space group Im-3m) and α-rhombohedral B (space group R-3m).", "Magnetism: undecided, since the lowest states are too close to rank with confidence. The results here are for one of them, which is antiferromagnetic, with no net moment. Spins are opposed in all of the Cr–Cr pairs at 2.85 Å and in none at 2.95 Å. The spins form alternating (001) layers, 2.9 Å apart. The moments within atomic spheres, whose radii are about 0.4 of each atom's shortest bond and so grow with it, are Cr ±0.53 μB. DFT often gives a metal weak moments that the real one lacks, so these may not be real.", "This is the lowest state found from 18 collinear starts. On the structure relaxed from parallel spins, rougher runs with fewer k-points give the states these energies in meV per Cr, by the share of Cr–Cr pairs that are opposed: this order (all at 2.85 Å and none at 2.95 Å), −1.5; parallel (0.2 μB on Cr), −1.1; no moments, 0. With each relaxed and with the full k-points, this state lies 0.7 meV per Cr below the state without moments.", "Band gap (LDA): none, so it is a metal. The density of states at the Fermi level, averaged over about 0.1 eV, is 0.86 per eV per atom."]}, "run_times": {"this_calculation": ["LDA single point, 21 runs: from 1 s (3 atoms, 12×12×12 k-mesh, light settings) to 39 s (6 atoms, 5,808 k-points, spin-polarised) on 4 vCPUs, summing to 2.9 min.", "LDA relaxation, 10 runs: from 3 s (3 atoms, 13×13×13 k-mesh, 4 steps) to 38 s (6 atoms, 1,008 k-points, spin-polarised, 7 steps) on 4 vCPUs, summing to 3.5 min.", "LDA relaxation, 6 runs (spin-polarised, 4 steps): from 8 s (6 atoms, 2,601 k-points) to 22 s (3 atoms, 11,132 k-points) on 16 vCPUs (AMD EPYC), summing to 1.7 min.", "LDA single point with band energies (6 atoms, 2,601 k-points, bands at 372 k-points, spin-polarised): 11 s on 4 vCPUs (AMD EPYC).", "Together these used 53 vCPU-minutes."]}}